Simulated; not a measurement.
{"formula": "Cs4Pa3UO12", "space_group": "Im-3m", "property": "effective masses", "method": {"name": "r²SCAN without spin–orbit coupling or phonons, as the bare bands' conductivity masses, averaged over each edge's carriers at 300 K", "program": "The DFT code and BoltzTraP2 26.3.1"}, "notes": ["The distance to the next band is the least at one k-point, among the states within 0.1 eV of the edge.", "A density-of-states mass is that of one band with both spins which would hold as many carriers.", "The moments are held in their order, which a real crystal may have lost at 300 K. Another order, even of nearly the same energy, can halve or double a heavy mass.", "Values are capped at 50 mₑ. A heavier mass is only rough, and the interpolation's noise can make it far too light.", "The calculated cell is nearly 4 copies of a smaller one. That folds the bands, so the next band can be the same one, brought from another wavevector.", "In reality an actinide's 5f bands are much changed by spin–orbit coupling and by correlation, which are left out, so the figures for any edge that is made of them are only a rough guide.", "The remaining notes are on the crystal's structure and ground state.", "Few compounds of Pa have been made, so a missing competing phase is likelier than usual.", "A partly filled 5f shell has several states in r²SCAN, and a calculation can end in one that is up to 0.1 eV per atom above the lowest, with another gap and another ranking of the magnetic orders.", "The ground state's moments on uranium are the spins alone, without the orbital moments that spin–orbit coupling brings. The real moments on uranium, and their order, may be quite different, or they may vanish.", "r²SCAN puts the filled 5f levels of uranium too high and the empty ones too low, so the real gap may be much wider than r²SCAN's, as it was by 1.5 to 2 eV in our tests of three dioxides.", "With spin–orbit coupling a gap in r²SCAN is usually too narrow, so it needn't be nearer the real one than the gap without.", "r²SCAN can choose the wrong magnetic order, or give one to a crystal that really has none."], "caution": "Some of these results are doubtful; see the notes after them.", "values": {"electron_mass_mₑ": 12, "electron_density_of_states_mass_mₑ": 20, "effective_density_of_conduction_states_at_300_K_per_cm3": 2.3e+21, "distance_to_the_next_conduction_band_of_its_spin_eV": 0.0, "distance_to_the_conduction_bottom_of_the_other_spin_eV": 0.01, "hole_mass_mₑ": "over 50", "hole_density_of_states_mass_mₑ": 11, "effective_density_of_valence_states_at_300_K_per_cm3": 9.1e+20, "distance_to_the_next_valence_band_of_its_spin_eV": 1.4, "distance_to_the_valence_top_of_the_other_spin_eV": 1.38}, "structure": {"cell": {"a": 8.838}, "sites": [["Cs", "8c", 0.25, 0.25, 0.25], ["Pa", "6b", 0, 0.5, 0.5], ["U", "2a", 0, 0, 0], ["O", "12d", 0.25, 0, 0.5], ["O", "12e", 0.2486, 0, 0]], "relaxed_in": "r²SCAN", "starting_structure": "a calculated one from the Alexandria database"}, "ground_state": {"method": "r²SCAN", "program": "dft", "energy_above_hull_meV_per_atom": 4, "magnetic_order": "ferromagnetic", "kind_of_order_is_decided_in_this_method": false}, "notes_on_the_results": {"notes": ["Three bands of one spin meet at the conduction bottom, to within 5 meV.", "Holes: 67 mₑ in all directions. Their density-of-states mass, that of one band with both spins which would hold as many carriers as all their valleys do, is 10.9 mₑ. At the edge's own wavevector, the next band of its spin lies 1.40 eV lower. Among the states within 0.1 eV of the edge, that vertical distance is no smaller. The other spin's edge lies about 1.38 eV lower.", "The gap of these bands, 1.80 eV, is well under HSE06's, 3.96, so their edges may be other states than the real ones, or have other shapes.", "The remaining notes are on the crystal's structure and ground state.", "The magnetic order is undecided, since the lowest states are too close to rank with confidence. The spins lie 7.7 Å or more apart and hardly couple, so they would be paramagnetic at all but the lowest temperatures."], "on_the_method": {"known_error": "We have no test on magnets or on bands as narrow as its electrons' and holes', whose masses depend strongly on the functional, and whose real carriers often hop as small polarons."}}, "run_times": {"this_property": ["r²SCAN single point with band energies, 5 runs (20 atoms, 6×6×6 k-mesh, spin-polarised): from 13 s (bands at 16 k-points) to 61 s (bands at 320 k-points) on 16 vCPUs (AMD EPYC), summing to 2.7 min.", "BoltzTraP2, band interpolation and Boltzmann transport (20 atoms, 25 bands, 130 irreducible k-points): 9 s on 4 vCPUs (AMD EPYC).", "Together these used 44 vCPU-minutes."]}}